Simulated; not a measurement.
{"formula": "La3Ga5O12", "space_group": "Ia-3d", "property": "relaxed structure and formation energy", "method": {"name": "r²SCAN", "program": "dft", "known_error": "On oxides and halides in our tests, it missed measured formation enthalpies by 0.07 eV per atom and volumes by 1% on average. Its competing phases and elements may have used any of our builds. Put on one zero, their energies agreed within 0.13 meV per atom in nine of ten, but about one magnetic run in fifty ended in another state."}, "notes": ["A learned potential took the relaxation's first steps, and DFT finished it. No distortion of lower symmetry was looked for, except any that an order of spins or orbitals brings, so the crystal may be unstable against one.", "The hull is built from a list of measured and predicted phases of these elements, in the same method. Most of those were relaxed by a learned potential and then loosely by DFT, which in a few left the potential's cell as it was.", "A label such as Ga1 counts that element's sites, in the structure's order.", "The formation energy is relative to double hcp La, α-Ga and O₂ molecules.", "Our list of phases has no other structure of this formula, so none was compared.", "The relaxed crystal is itself among the listed phases, one from the Materials Project.", "The gap in r²SCAN is typically 20 to 30% too narrow, by our tests."], "structure": {"cell": {"a": 12.662}, "sites": [["La", "24c", 0.125, 0, 0.25], ["Ga", "16a", 0, 0, 0], ["Ga", "24d", 0.375, 0, 0.25], ["O", "96h", 0.0314, 0.0498, 0.6478]], "relaxed_in": "r²SCAN", "before_relaxation": {"source": "a calculated one from the Materials Project", "space_group": "Ia-3d", "cell": {"a": 12.779}, "sites": [["La", "24c", 0.125, 0, 0.25], ["Ga", "16a", 0, 0, 0], ["Ga", "24d", 0.375, 0, 0.25], ["O", "96h", 0.0307, 0.0517, 0.6484]]}}, "values": {"formation_energy_eV_per_atom": -2.747, "energy_above_hull_meV_per_atom": 0, "cohesive_energy_eV_per_atom": 5.75, "band_gap_eV": 3.66, "gap_is_direct": true, "least_direct_gap_eV": 3.66, "density_g_per_cm3": 6.26, "volume_Å3_per_atom": 12.69, "magnetic_order": "none", "dimensions_of_bonding": 3, "is_polar": false, "nearest_neighbours_Å": {"Ga–O": 1.86, "La–O": 2.45}, "neighbours": {"La": "8 O (4 at 2.45 and 4 at 2.58 Å)", "Ga1": "6 O at 2.01 Å [GaO₆ octahedron]", "Ga2": "4 O at 1.86 Å [GaO₄ tetrahedron, angles 101 to 114°]", "O": "2 Ga at 1.86 and 2.01 Å (132° apart) and 2 La at 2.45 and 2.58 Å"}, "shortest_distances_of_other_pairs_Å": {"La–Ga": 3.17, "Ga–Ga": 3.54, "La–La": 3.88}, "lowest_mixture_of_other_formulas": [{"formula": "LaGaO3", "space_group": "Pnma", "share_of_atoms": 0.75, "formation_energy_eV_per_atom": -2.966, "structure_is_from": "the Materials Project"}, {"formula": "Ga2O3", "space_group": "C2/m", "share_of_atoms": 0.25, "formation_energy_eV_per_atom": -2.087, "structure_is_from": "the Materials Project"}], "energy_above_that_mixture_meV_per_atom": -1}, "notes_on_the_results": {"notes": ["Through its 8 O, La shares edges with 4 La and 6 Ga, and corners with 4 Ga. Through its 6 O, Ga1 shares edges with 6 La, and corners with 6 Ga (Ga–O–Ga 132°). Through its 4 O, Ga2 shares edges with 2 La, and corners with 4 La and 4 Ga (Ga–O–Ga 132°).", "No moments survive from a start with parallel spins.", "The band gap is direct, at Γ."]}, "run_times": {"relaxation_and_ground_state": ["The learned potential PET-MAD, first guess at the structure, which DFT may not use (80 atoms): 12 s on 4 vCPUs (AMD EPYC).", "r²SCAN single point, 2 runs (80 atoms): 27 s (3×3×3 k-mesh, spin-polarised) and 36 s (4×4×4 k-mesh) on 16 vCPUs (Intel Xeon).", "r²SCAN relaxation (80 atoms, 3×3×3 k-mesh, 5 steps): 58 s on 4 vCPUs (Intel Xeon 6975P-C).", "r²SCAN single point with band energies, 2 runs (80 atoms, 3×3×3 k-mesh): 18 s (bands at 2 k-points) and 27 s (bands at 8 k-points) on 16 vCPUs (AMD EPYC).", "Together these used 33 vCPU-minutes."]}}